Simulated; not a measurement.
{"formula": "K2Sc2HfSe6", "space_group": "C2/m", "property": "band gap", "method": {"name": "HSE06, without phonons or spin–orbit coupling, but for the values that name the coupling", "program": "dft", "known_error": "In our tests on 150 semiconductors to which it gave 1 to 4 eV, HSE06 missed the measured gap by 0.3 eV on average, and was up to about 1 eV too narrow in ionic ones."}, "notes": ["The change that spin–orbit coupling makes to the gap is from HSE06 made self-consistent with it.", "In our tests on 16 gaps under 4 eV, HSE06 with the coupling was 0.2 eV narrower than measured on average, and it can be 1 eV narrower in an ionic crystal.", "Coordinates of k are in the reciprocal axes of the conventional cell."], "structure": {"cell": {"a": 6.722, "b": 11.627, "c": 8.03, "beta": 106.42}, "sites": [["K", "4g", 0, 0.1678, 0], ["Sc", "4h", 0, 0.3328, 0.5], ["Hf", "2c", 0, 0, 0.5], ["Se", "4i", 0.2645, 0, 0.3044], ["Se", "8j", 0.232, 0.1636, 0.6965]], "relaxed_in": "r²SCAN+rVV10", "starting_structure": "a calculated one from the Alexandria database"}, "values": {"band_gap_eV": 1.99, "gap_type": "indirect", "valence_top_at": "Γ", "conduction_bottom_at": "zone-boundary point k = (0, 1, 0)", "least_direct_gap_eV": 2.83, "least_direct_gap_at": "zone-boundary point k = (0, 1, 0)", "band_gap_with_spin_orbit_eV": 1.82, "least_direct_gap_with_spin_orbit_eV": 2.63}, "ground_state": {"method": "r²SCAN+rVV10", "program": "dft", "energy_above_hull_meV_per_atom": 0, "band_gap_eV": 1.48, "band_gap_with_spin_orbit_eV": 1.33, "magnetic_order": "none"}, "run_times": {"this_property": ["HSE06 single point with band energies, 2 runs (11 atoms): 10 s (18 k-points, bands at 1 k-point) and 30 s (48 k-points, bands at 5 k-points) on 16 vCPUs (AMD EPYC).", "HSE06+SOC single point with band energies (11 atoms, 18 k-points, bands at 1 k-point): 43 s on 32 vCPUs (Intel Xeon).", "Together these used 34 vCPU-minutes."]}}